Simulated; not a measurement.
{"formula": "BaZr2N3", "space_group": "Immm", "property": "optical response and colour of a metal", "method": {"name": "r²SCAN", "program": "dft", "known_error": "In our tests on 21 metals, its reflectance near 633 nm missed the measured one by 4 percentage points in the median, but by 19 to 28 in copper, TiN and AuAl₂, and in an earlier test by 38 in VN."}, "notes": ["The spectrum is that of independent particles, without local fields or spin–orbit coupling. The free electrons' damping isn't calculated, but taken as 0.1 eV. The transitions between bands are smeared by 0.1 eV, and their lifetimes, which would smooth peaks and dips, are left out.", "A reflectance is a flat surface's at normal incidence, and the colour is that of its mirror reflection in daylight. They and ε are means over polarisations. The film is free-standing and has that mean ε, and the sunlight is AM1.5G. The sphere is far smaller than the wavelength, and a value for a range is a mean over photon energy. The dip is the lowest clear local minimum from 390 to 750 nm, and its place is only rough.", "The lowest plasmon is taken as the first energy at which ε₁ rises through zero with an ε₂ under 2, or under 5 if that zero is sharp. The strongest peak of energy loss can lie far higher. Over 8 eV ε₁ often grazes zero, so the plasmon can be many eV wide, and another zero could have counted. Its energy hasn't been tested against measurement."], "structure": {"cell": {"a": 3.746, "b": 4.507, "c": 11.252}, "sites": [["Ba", "2a", 0, 0, 0], ["Zr", "4i", 0, 0, 0.3135], ["N", "2c", 0.5, 0.5, 0], ["N", "4j", 0.5, 0, 0.2131]], "relaxed_in": "r²SCAN", "starting_structure": "a calculated one from the Alexandria database"}, "values": {"unscreened_plasma_energy_of_free_electrons_eV": 3.12, "least_unscreened_plasma_energy_over_polarisations_eV": 2.6, "polarisation_of_plasmon_and_onset": "along a", "lowest_plasmon_eV": 12.8, "interband_onset_eV": null, "reflectance_percent": {"450 nm": 23, "550 nm": 17, "633 nm": 22, "650 nm": 22}, "permittivity_at_633_nm": {"ε1": 3.0, "ε2": 4.5}, "dip_in_reflectance": {"wavelength_nm": 530, "reflectance_percent": 17}, "interband_ε2": {"0.5 eV": 3.2, "0.75 eV": 3.1, "1 eV": 5.8, "1.25 eV": 7.0, "1.5 eV": 7.8, "2 eV": 4.0, "3 eV": 4.3, "5 eV": 7.1}, "colour_CIELAB": {"L*": 50, "a*": 9, "b*": -8, "C*": 12}, "sunlight_absorbed_by_an_opaque_piece_percent": 69, "daylight_through_a_10_nm_film_percent": 74, "width_of_hyperbolic_range_eV": 0.0, "absorption_of_a_small_sphere_in_water_um2_per_um3": {"400 to 700 nm": 10, "700 to 1350 nm": 12}, "mean_interband_ε2_from_800_to_2500_nm": 5.5}, "ground_state": {"method": "r²SCAN", "program": "dft", "energy_above_hull_meV_per_atom": 46, "magnetic_order": "none"}, "notes_on_the_results": {"notes": ["The free electrons' plasma energy is 3.12 eV (3.4 along a, 3.3 along b and 2.6 along c). The plasmon is given for light polarised along a, where the crystal conducts best. That polarisation's ε₁ first rises through zero at 1.48 eV, but with an ε₂ of 5.0 that is too damped to count as a plasmon. With such a loss a zero counts only if its width is under a fifth of its energy, and this one's width is 1.28 eV. The lowest zero that is sharp, or has little loss, is the plasmon at 12.80 eV.", "Up to 8 eV, the mean ε₂ of the transitions between bands has local peaks of 8.2 at 1.4 eV and 7.9 at 5.4 eV. For light polarised along a, the ε₂ of the transitions between bands is already over 1 at 0.3 eV, the lowest energy that is looked at, so no onset is given. A clear window, in which it stays under 1 just above the plasmon, is looked for only where the plasmon lies under 5 eV.", "At 633 nm, by axis, ε is 1.9 + 3.5i along a, 2.9 + 7.9i along b and 4.2 + 2.0i along c. Depending on the polarisation, it reflects 18% along a, 33% along b and 15% along c, a contrast of 18 points.", "Between 0.5 and 5 eV, a small sphere of it in water absorbs with its most prominent peak at 1.64 eV, where its cross-section for each volume is 18 μm² per μm³ and ε is −0.02 + 6.1i for the polarisation that absorbs most. By 5 eV that cross-section has risen further, to 28. The sphere's plasmon needs ε₁ near −3.5 and a small ε₂.", "From 0.69 eV to 1.48 eV, ε₁ is negative for one polarisation and positive for another, and that is the widest of several such stretches. But to count as hyperbolic it has to be larger in size than ε₂ in both, and no such range is 0.05 eV wide. Within that stretch it comes nearest at 0.79 eV, where ε is −8.2 + 8.8i along a, −3.8 + 3.8i along b and 3.7 + 3.8i along c."]}, "run_times": {"this_property": ["r²SCAN single point with independent-particle optics (6 atoms, 648 k-points, 324-point k-mesh for the optics, 71 bands, k·p interpolation between the k-points): 44 s on 4 vCPUs (AMD EPYC)."]}}